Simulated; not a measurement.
{"formula": "LaCo6Sn4", "space_group": "P-6m2", "property": "Mössbauer parameters", "of": {"nucleus": "119Sn"}, "method": {"name": "r²SCAN", "program": "dft", "known_error": "In our tests its isomer shifts missed 27 measured ones by 0.12 mm/s on average, and its splittings were typically a quarter off, and too large for tin(II)."}, "notes": ["The parameters are for atoms at rest. Velocities are for the γ ray of 23.87 keV. The splitting has the sign of eQVzz, for the excited level's tabulated quadrupole moment Q of −132 mb (Stone, IAEA, INDC(NDS)-0833, 2021). A site's number counts its element's sites in the structure's order.", "The hyperfine field rests on the calculated magnetic order, leaves out its orbital and dipolar parts, and isn't given as a value. At Sb in Pd₂MnSb it was 15% too large (Phys. Rev. C 13, OSTI 7362589).", "The isomer shift is against CaSnO₃ or SnO₂, from the density at the nucleus by a straight line that is fitted to the measured shifts of 27 sites. How well it ranks similar crystals hasn't been tested.", "Spin–orbit coupling is left out, which can move the gradients at and beside Sn. In our tests it moved some heavy elements' by next to nothing, and Bi's in Bi₂Se₃ by over half.", "The gradients are those of the magnetic state, whose order, uneven filling of the orbitals or slight distortion can give a site a gradient or an asymmetry that the structure's symmetry forbids.", "The remaining notes are on the crystal's structure and ground state.", "r²SCAN puts the magnetic metals Cr, Fe and Co too low in energy beside many of their compounds, so one that has been made can seem unstable, most of all where that element is among its competing phases. r²SCAN puts grey tin, the reference for Sn, about 0.1 eV per atom too far below white tin, the metal (against the real difference in Mehl et al., arXiv:2010.07168). So a metal's formation energy can be about 0.1 eV too high for each Sn atom, as our fit to measured intermetallics also finds, with a wide scatter. That changes its energy above the hull only where elemental Sn is a competing phase.", "r²SCAN can give a metal moments that are too large, or that the real one lacks, and can choose the wrong order."], "structure": {"cell": {"a": 7.189, "c": 4.337}, "sites": [["La", "1a", 0, 0, 0], ["Co", "3j", 0.5547, 0.4453, 0], ["Co", "3k", 0.2188, 0.7812, 0.5], ["Sn", "1c", "1/3", "2/3", 0], ["Sn", "3k", 0.8122, 0.1878, 0.5]], "relaxed_in": "r²SCAN", "starting_structure": "a guess, made by putting other elements into a known structure and scaling its cell"}, "values": {"sites": {"Sn1": {"isomer_shift_mm_per_s": 1.52, "quadrupole_splitting_mm_per_s": 0.92, "Vzz_1e21_V_per_m2": -11.1, "asymmetry": 0, "Vzz_axis": "along c", "contact_hyperfine_field_T": null}, "Sn2": {"isomer_shift_mm_per_s": 1.8, "quadrupole_splitting_mm_per_s": -0.98, "Vzz_1e21_V_per_m2": 11.8, "asymmetry": 0.07, "Vzz_axis": "at right angles to c", "contact_hyperfine_field_T": null}}, "mean_isomer_shift_mm_per_s": 1.73}, "ground_state": {"method": "r²SCAN", "program": "dft", "energy_above_hull_meV_per_atom": 227, "magnetic_order": "ferromagnetic"}, "notes_on_the_results": {"notes": ["At Sn1 the calculation gives a contact hyperfine field of +9.8 T, counted as positive along the crystal's net spin moment.", "At Sn2 the calculation gives a contact hyperfine field of +12.3 T, counted as positive along the crystal's net spin moment.", "By Löwdin's projections, Sn1's valence shell holds 1.49 s and 3.31 p electrons, of which the p orbital along the axis of Vzz holds 1.14 electrons, and the two across it 1.09 each on average; Sn2's valence shell holds 1.43 s and 3.06 p electrons, of which the p orbital along the axis of Vzz holds 0.89 electrons, and the two across it 1.08 each on average. These counts move charge from anions to cations, so they compare only between sites with like neighbours, and to about 0.03 electron. In our tests an imbalance of under 0.2 electron followed the gradient poorly. In a few test crystals an s electron was worth about +3.6 mm/s of shift, and a p electron −0.4."]}, "run_times": {"this_property": ["r²SCAN single point with electric field gradients, 2 runs (11 atoms, spin-polarised): 74 s (588 k-points) and 2.3 min (1,215 k-points) on 16 vCPUs (Intel Xeon).", "r²SCAN single point (11 atoms, 588 k-points, spin-polarised): 87 s on 16 vCPUs (Intel Xeon).", "Together these used 79 vCPU-minutes."]}}